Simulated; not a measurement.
{"formula": "Sr3Ni2Cu2Sb4", "space_group": "P-3m1", "property": "relaxed structure and formation energy", "method": {"name": "r²SCAN+rVV10", "program": "dft"}, "notes": ["A learned potential took the relaxation's first steps, and DFT finished it. No distortion of lower symmetry was looked for, except any that an order of spins or orbitals brings, so the crystal may be unstable against one.", "The values with spin–orbit coupling rest on a further run, with no atom moved. All the others leave it out.", "The hull is built from a list of measured and predicted phases of these elements, in the same method. Most of those were relaxed by a learned potential and then loosely by DFT, which in a few left the potential's cell as it was.", "In our tests the cohesive energies of 22 transition metals missed by 0.4 eV per atom on average, and a compound carries its elements' errors in proportion.", "The states at the Fermi level are averaged over about 0.1 eV.", "A label such as Sr1 counts that element's sites, in the structure's order.", "Our list of phases has no other structure of this formula, so none was compared."], "values": {"formation_energy_eV_per_atom": -0.631, "energy_above_hull_meV_per_atom": 86, "cohesive_energy_eV_per_atom": 3.82, "band_gap_eV": 0.0, "states_at_fermi_level_per_eV_per_atom": 0.49, "unenhanced_sommerfeld_coefficient_mJ_per_K2_per_mol_of_atoms": 1.15, "density_g_per_cm3": 6.11, "volume_Å3_per_atom": 24.58, "magnetic_order": "none", "formation_energy_with_spin_orbit_eV_per_atom": -0.631, "band_gap_with_spin_orbit_eV": 0.0, "states_at_fermi_level_with_spin_orbit_per_eV_per_atom": 0.49, "dimensions_of_bonding": 3, "is_polar": false, "nearest_neighbours_Å": {"Ni–Sb": 2.46, "Cu–Sb": 2.53, "Sr–Sb": 3.34}, "neighbours": {"Sr1": "6 Sb at 3.38 Å and 6 Cu at 3.42 Å", "Sr2": "6 Sb (3 at 3.34 and 3 at 3.41 Å), 3 Cu at 3.37 Å and 3 Ni at 3.59 Å", "Ni": "4 Sb (1 at 2.46 and 3 at 2.56 Å), 3 Ni at 3.29 Å and 3 Sr at 3.59 Å", "Cu": "3 Sb at 2.53 Å and 6 Sr (3 at 3.37 and 3 at 3.42 Å)", "Sb1": "3 Cu at 2.53 Å and 6 Sr (3 at 3.38 and 3 at 3.41 Å)", "Sb2": "4 Ni (1 at 2.46 and 3 at 2.56 Å) and 3 Sr at 3.34 Å"}, "shortest_distances_of_other_pairs_Å": {"Sb–Sb": 3.79}, "lowest_mixture_of_other_formulas": [{"formula": "SrCuSb", "space_group": "P6_3/mmc", "share_of_atoms": 0.545, "formation_energy_eV_per_atom": -0.83, "structure_is_from": "the Materials Project"}, {"formula": "NiSb", "space_group": "P6_3/mmc", "share_of_atoms": 0.218, "formation_energy_eV_per_atom": -0.273, "structure_is_from": "the Materials Project"}, {"formula": "Sr5Sb4", "space_group": "Cmce", "share_of_atoms": 0.164, "formation_energy_eV_per_atom": -1.254, "structure_is_by_analogy": true}, {"formula": "Ni", "share_of_atoms": 0.073}], "energy_above_that_mixture_meV_per_atom": 86}, "structure": {"cell": {"a": 4.382, "c": 16.253}, "sites": [["Sr", "1a", 0, 0, 0], ["Sr", "2c", 0, 0, 0.2787], ["Ni", "2d", "1/3", "2/3", 0.4354], ["Cu", "2d", "1/3", "2/3", 0.8585], ["Sb", "2d", "1/3", "2/3", 0.1383], ["Sb", "2d", "1/3", "2/3", 0.587]], "relaxed_in": "r²SCAN+rVV10", "before_relaxation": {"source": "a calculated one from the Alexandria database", "space_group": "P-3m1", "cell": {"a": 4.443, "c": 16.344}, "sites": [["Sr", "1a", 0, 0, 0], ["Sr", "2c", 0, 0, 0.2799], ["Ni", "2d", "1/3", "2/3", 0.4322], ["Cu", "2d", "1/3", "2/3", 0.858], ["Sb", "2d", "1/3", "2/3", 0.1387], ["Sb", "2d", "1/3", "2/3", 0.585]]}}, "notes_on_the_results": {"notes": ["The formation energy is relative to fcc Sr (ferromagnetic in r²SCAN+rVV10, unlike the real metal; the moments lower that metal by about 8 meV per Sr atom), ferromagnetic fcc Ni, fcc Cu and rhombohedral Sb.", "No lower state came from starting with parallel or opposed spins."], "on_the_method": {"known_error": "On compounds with a large volume per atom in our tests, it missed measured formation enthalpies by 0.06 eV per atom and volumes by 1.7% on average. Its competing phases and elements may have used any of our builds. Put on one zero, their energies agreed within 0.13 meV per atom in nine of ten, but about one magnetic run in fifty ended in another state."}}, "run_times": {"relaxation_and_ground_state": ["The learned potential PET-OMat, first guess at the structure, which DFT may not use (11 atoms): 13 s on 4 vCPUs (AMD EPYC).", "r²SCAN+rVV10 single point, 3 runs (11 atoms): from 6 s (144 k-points, light settings) to 13 s (36 k-points, spin-polarised) on 4 vCPUs (AMD EPYC), summing to 29 s.", "r²SCAN+rVV10 single point, 8 runs: from 5 s (11 atoms, 363 k-points) to 32 s (22 atoms, 128 k-points, spin-polarised, light settings) on 16 vCPUs, summing to 1.9 min.", "r²SCAN+rVV10 relaxation (11 atoms, 225 k-points, 6 steps): 19 s on 16 vCPUs (Intel Xeon).", "r²SCAN+rVV10 single point with band energies (11 atoms, 225 k-points, bands at 111 k-points): 19 s on 16 vCPUs (Intel Xeon).", "r²SCAN+rVV10 single point with density of states (11 atoms, 98 k-points, 784-point k-mesh for the density of states): 21 s on 16 vCPUs (Intel Xeon).", "r²SCAN+rVV10+SOC single point with density of states (11 atoms, 98 k-points, 784-point k-mesh for the density of states): 28 s on 16 vCPUs (AMD EPYC).", "Together these used 56 vCPU-minutes."]}}